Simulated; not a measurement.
{"formula": "Eu2UF8", "space_group": "I4/mmm", "property": "magnetic ordering temperature, exchange couplings and magnons", "method": {"name": "r²SCAN+U (U = 5.4 eV on Eu and 1 eV on U) linear response, with a classical Monte Carlo", "program": "The DFT code and UppASD 6.0.2", "known_error": "In our tests on seven compounds of Eu that r²SCAN makes ferromagnetic metals, its model ordered at 0.6 to 4.4 times the measured temperature, and found a lower order than ferromagnetism in the six that are really antiferromagnets."}, "notes": ["These values belong to the calculated collinear order, which may well not be the real one, and another order would have others.", "In our tests on weakly coupled magnets, this response put near neighbours' couplings up to 4 meV too far in favour of the calculated order, which can be more than europium's whole coupling in a salt.", "The spins are turned slightly, with all the electrons free to relax, and the energy is mapped on E = −Σ J e·e over pairs of unit vectors, so a positive J favours parallel spins.", "The response is on a k-mesh of 432 points, with 122 empty bands and a smearing of 0.1 eV.", "The Curie–Weiss temperature is much rougher than an ordering temperature, and can have the wrong sign where couplings compete.", "The remaining notes are on the crystal's structure and ground state.", "r²SCAN puts Eu's filled 4f levels too high, which narrows the gap of a compound of divalent Eu or closes it, and its volume can be 5% too small.", "The ground state's moments on uranium are the spins alone, without the orbital moments that spin–orbit coupling brings. The real moments on uranium, and their order, may be quite different, or they may vanish.", "r²SCAN+U can choose the wrong magnetic order, or give one to a crystal that really has none."], "caution": "Some of these results are doubtful; see the notes after them.", "values": {"curie_temperature_K": null}, "structure": {"cell": {"a": 5.761, "c": 11.27}, "sites": [["Eu", "4d", 0, 0.5, 0.25], ["U", "2a", 0, 0, 0], ["F", "16m", 0.2306, 0.2306, 0.1295]], "relaxed_in": "r²SCAN+U (U = 1 eV on uranium)", "starting_structure": "a calculated one, made by putting other elements into a structure from the Materials Project or the Crystallography Open Database and relaxing it with the learned potential PET-OMat"}, "ground_state": {"method": "r²SCAN+U", "program": "dft", "energy_above_hull_meV_per_atom": 71, "magnetic_order": "ferromagnetic", "kind_of_order_is_decided_in_this_method": false}, "notes_on_the_results": {"notes": ["Because of the f moments of U, none of the figures below is given as a value.", "An oxide or a halide without a gap is often a false metal, whose couplings can be far from the real crystal's.", "In this calculation it is a metal. Its spins are Eu 6.81 and U 2.35 μB, with what they induce around them. Spin–orbit coupling is left out, and the functional describes the f moments of U badly, so what follows may be far from the truth.", "The chief couplings in meV, each with the first atom's number of such neighbours: Eu–U +0.23 (4 at 4.03 Å); Eu–Eu +0.31 (4 at 4.07 Å), +0.04 (4 at 5.76 Å).", "All of one atom's couplings add up to: Eu +2.35, U +1.96 meV. The model fades them out between 7 and 14 Å, and each sum is of the faded ones, though the chief couplings are given whole.", "In the model this order is stable against every small turn, so no spiral, canting or other order lies lower.", "In a classical Monte Carlo (UppASD) it orders at 6.5 K, against 8.6 K in mean field. The Curie–Weiss temperature is +7.6 K.", "Magnons, by UppASD's linear spin-wave theory without anisotropy: their band is 1.9 meV wide, and the stiffness D of ħω = Dq² is 2.5 meV Å², the geometric mean of three principal values that run from 2.0 to 2.7. That is an exchange stiffness A of 0.08 pJ/m. The higher magnons would be broadened by the electrons' spin flips.", "The remaining notes are on the crystal's structure and ground state.", "The magnetic order is undecided, since the lowest states are too close to rank with confidence.", "The ground state's Fermi level lies less than 0.1 eV below a gap of about 1.9 eV, with 1 hole between them for every 11 atoms.", "The crystal comes out as a metal with its U, which suits insulators: a U favours moments, and an order of charges or orbitals that would open a gap can be missed."]}, "run_times": {"this_property": ["r²SCAN+U single point (11 atoms, 75 k-points, spin-polarised, light settings): 39 s on 4 vCPUs (Intel Xeon).", "r²SCAN+U single point with exchange couplings (11 atoms, 432 k-points, spin-polarised): 6.8 min on 16 vCPUs (AMD EPYC).", "UppASD, classical Heisenberg Monte Carlo temperature scan with the model's ground state and spin waves (3 spins and 267 couplings per cell, supercells of some thousands of spins): 17 s on 16 vCPUs (AMD EPYC).", "Together these used 1.9 vCPU-hours."]}}